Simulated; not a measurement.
{"formula": "RbFe(SeO4)2", "space_group": "P321", "property": "piezoelectric response", "method": {"name": "r²SCAN+U (U = 2.5 eV on Fe), from the Berry phases and stresses of strained cells, the Born charges and the vibrations at Γ, at 0 K", "program": "dft", "known_error": "In our tests of r²SCAN on three crystals like wurtzite, d₃₃ was 2 to 20% from the measured one, and a soft crystal's coefficients, or those whose electrons' and atoms' parts largely cancel, can be much further off; none of those tests was on a magnet."}, "notes": ["The remaining notes are on the crystal's structure and ground state.", "A real form can lie above another if it is made at high pressure or temperature. DFT can also misrank two forms, as r²SCAN puts rutile above anatase, and hcp Co above bcc.", "In our tests on oxides, the gap in r²SCAN with a U missed measured ones by 0.5 eV on average, and was about as often too wide as too narrow.", "r²SCAN+U can choose the wrong magnetic order, or give one to a crystal that really has none."], "caution": "The crystal's structure or ground state is in some doubt; see the notes after the results.", "structure": {"cell": {"a": 5.11, "c": 8.518}, "sites": [["Rb", "1a", 0, 0, 0], ["Fe", "1b", 0, 0, 0.5], ["Se", "2d", "1/3", "2/3", 0.2847], ["O", "2d", "1/3", "2/3", 0.095], ["O", "6g", 0.0699, 0.7384, 0.3478]], "relaxed_in": "r²SCAN+U (U = 2.5 eV on Fe)", "starting_structure": "a calculated one from the Materials Project"}, "values": {"largest_longitudinal_e_C_per_m2": null, "largest_longitudinal_d_pC_per_N": null, "largest_shear_d_pC_per_N": null, "size_of_hydrostatic_d_pC_per_N": null, "largest_longitudinal_g_mV_m_per_N": null, "largest_thickness_coupling_k2_percent": null, "largest_shear_thickness_coupling_k2_percent": null, "largest_clamped_film_e31f_C_per_m2": null, "largest_harvesting_figure_GPa": null, "e_C_per_m2": null, "d_pC_per_N": null}, "ground_state": {"method": "r²SCAN+U", "program": "dft", "energy_above_hull_meV_per_atom": 48, "magnetic_order": "ferromagnetic", "kind_of_order_is_decided_in_this_method": false}, "notes_on_the_results": {"notes": ["No reliable coefficients were found. A vibration at Γ is imaginary, at 64i cm⁻¹, so in r²SCAN+U the crystal would distort, unless zero-point motion or heat holds it. The response to a strain is given only at a minimum. That vibration's kinetic energy is 82% O and 15% Se. Moving the atoms along the vibration at 64i cm⁻¹ would lower the space group to C2, or further, depending on how its components are combined.", "The remaining notes are on the crystal's structure and ground state.", "The crystal lies 48 meV per atom above another structure of this formula, one from Alexandria in space group R-3.", "The magnetic order is undecided, since the lowest states are too close to rank with confidence."]}, "run_times": {"this_property": ["r²SCAN+U finite-difference Γ-point phonons with their ground state (12 atoms, 108 k-points, spin-polarised): 2.0 min on 16 vCPUs (Intel Xeon).", "r²SCAN+U single point with Berry-phase polarisation (12 atoms, 144 k-points, spin-polarised): 41 s on 4 vCPUs (Intel Xeon).", "r²SCAN+U single point with Berry-phase polarisation, 12 runs (12 atoms, 144 k-points, spin-polarised): 12 to 27 s each on 16 vCPUs, summing to 3.6 min.", "HSE06 single point (12 atoms, 36 k-points, spin-polarised): 30 s on 16 vCPUs (Intel Xeon).", "HSE06 DFPT permittivity and Born charges with their ground state (12 atoms, 36 k-points, further k-points of its own for the field's response, spin-polarised): 2.5 min on 32 vCPUs (AMD EPYC).", "Together these used 3.0 vCPU-hours."]}}